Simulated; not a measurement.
{"formula": "NbVO4", "space_group": "C2", "property": "magnetic ordering temperature, exchange couplings and magnons", "method": {"name": "r²SCAN+U (U = 1 eV on V) fit to collinear orders' energies, with a classical Monte Carlo", "program": "The DFT code and UppASD 6.0.2", "known_error": "On oxides and fluorides with a U it was mostly too low, and came within a quarter of the measured ordering temperature for 7 of 9 in our first test but only 1 of 11 in a second, where it gave 0.1 to 2 times the measured one, and it was far too high for a ferromagnetic iodide."}, "notes": ["The couplings are from the energies of collinear orders, with the relaxed crystal held. 20 runs were made, in cells of up to 24 atoms. The k-meshes have 64 to 144 points.", "The Curie–Weiss temperature is much rougher than an ordering temperature, and can have the wrong sign where couplings compete.", "A coupling's neighbours are the number of such pairs that an atom of its first site has, on average.", "With the same couplings, quantum spins S would have mean-field and Curie–Weiss temperatures (S + 1)/S times as large as these classical ones.", "With a U the couplings and magnons may still be too strong. Classical spins order too low, which can hide that in the temperature.", "The remaining notes are on the crystal's structure and ground state.", "In our tests on oxides, the gap in r²SCAN with a U missed measured ones by 0.5 eV on average, and was about as often too wide as too narrow.", "r²SCAN+U can choose the wrong magnetic order, or give one to a crystal that really has none."], "caution": "The crystal's structure or ground state is in some doubt; see the notes after the results.", "structure": {"cell": {"a": 5.52, "b": 5.501, "c": 5.537, "beta": 119.15}, "sites": [["Nb", "2a", 0, 0, 0], ["V", "2b", 0, 0.2732, 0.5], ["O", "4c", 0.201, 0.0113, 0.4116], ["O", "4c", 0.2107, 0.2679, 0.9296]], "relaxed_in": "r²SCAN+U (U = 1 eV on V)", "starting_structure": "a calculated one from the Materials Project"}, "values": {"curie_temperature_K": 124, "mean_field_temperature_K": 205, "curie_weiss_temperature_K": 205, "model_keeps_the_order": true, "magnon_bandwidth_meV": 101, "spin_wave_stiffness_meV_Å2": 97, "exchange_stiffness_pJ_per_m": 1.1, "mean_spins_with_what_they_induce_μB": {"V": 2.0}, "chief_couplings": [{"pair": "V–V", "distance_Å": 3.9, "neighbours": 4, "J_meV": 12.3}, {"pair": "V–V", "distance_Å": 5.5, "neighbours": 2, "J_meV": 0.6}, {"pair": "V–V", "distance_Å": 5.52, "neighbours": 2, "J_meV": 0.4}, {"pair": "V–V", "distance_Å": 5.54, "neighbours": 2, "J_meV": 0.18}, {"pair": "V–V", "distance_Å": 5.56, "neighbours": 4, "J_meV": 0.27}, {"pair": "V–V", "distance_Å": 5.6, "neighbours": 2, "J_meV": 0.2}]}, "ground_state": {"method": "r²SCAN+U", "program": "dft", "energy_above_hull_meV_per_atom": 62, "magnetic_order": "ferromagnetic"}, "notes_on_the_results": {"notes": ["They are fitted to E = −Σ J e·e over pairs of unit vectors, so a positive J favours parallel spins. There are 7 couplings, out to 7.8 Å, which take in those of longer bonds. Of the couplings, 1 is too small to tell from none, and taken as none. The fit has no separate term for 2 bonds within that reach, the shortest at 7.79 Å, so their couplings are either missing or taken in by others. The fit misses the energies by 0.07 meV per spin, where those energies span 50 meV per spin.", "All of one atom's couplings add up to: V +53.1 meV.", "In the model this order is stable against every small turn, so no spiral, canting or other order lies lower.", "The magnons are from linear spin-wave theory without anisotropy. Their stiffness is the geometric mean of three principal values that run from 21 to 210 meV Å².", "The remaining notes are on the crystal's structure and ground state.", "The crystal lies 62 meV per atom above another structure of this formula, one from OQMD in space group C2/m."]}, "run_times": {"this_property": ["r²SCAN+U single point, 6 runs (12 atoms, spin-polarised): from 24 s (128 k-points) to 44 s (126 k-points) on 4 vCPUs (AMD EPYC), summing to 3.2 min.", "r²SCAN+U single point, 14 runs (spin-polarised): from 17 s (12 atoms, 144 k-points) to 34 s (24 atoms, 75 k-points) on 16 vCPUs (AMD EPYC), summing to 5.9 min.", "UppASD, classical Heisenberg Monte Carlo temperature scan with the model's ground state and spin waves (1 spin and 8 couplings per cell, supercells of some thousands of spins): 19 s on 16 vCPUs (AMD EPYC).", "Together these used 1.9 vCPU-hours."]}}